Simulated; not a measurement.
{"formula": "ZrTi2Cu", "space_group": "P4/mmm", "property": "plasma frequency and Fermi velocity", "method": {"name": "r²SCAN", "program": "The DFT code and BoltzTraP2 26.3.1", "known_error": "In our tests on 28 metals, its plasma frequencies missed the measured ones by 13% in the median and were mostly too high, most of all in the magnets Fe and FeSn, at 1.7 and 2.6 times the measured."}, "notes": ["BoltzTraP2 interpolated the bands from 4761 irreducible k-points. The sums over the Fermi surface are at 300 K, without spin–orbit coupling. The plasma frequency is Drude's, unscreened. All electrons are taken to have one mean free path λ, which isn't calculated. Correlations that make electrons heavier are left out."], "values": {"plasma_frequency_eV": 2.86, "rms_fermi_velocity_1e5_m_per_s": 2.59, "resistivity_times_mean_free_path_1e-16_ohm_m2": 16.9, "lowest_plasma_frequency_eV": 2.04, "highest_plasma_frequency_eV": 3.19, "resistivity_times_mean_free_path_along_best_axis_1e-16_ohm_m2": 13.7, "resistivity_times_mean_free_path_along_worst_axis_1e-16_ohm_m2": 31.5}, "structure": {"cell": {"a": 3.034, "c": 7.468}, "sites": [["Zr", "1a", 0, 0, 0], ["Ti", "2h", 0.5, 0.5, 0.2852], ["Cu", "1b", 0, 0, 0.5]], "relaxed_in": "r²SCAN", "starting_structure": "a calculated one from the Alexandria database"}, "ground_state": {"method": "r²SCAN", "program": "dft", "energy_above_hull_meV_per_atom": 89, "magnetic_order": "none"}, "notes_on_the_results": {"notes": ["The plasma frequency is 3.19 eV in the ab plane and 2.04 along c, with a root mean square of 2.86. On their own k-mesh, these sums have 0.80 states per eV and atom at the Fermi level.", "The resistivity times λ is 13.7 × 10⁻¹⁶ Ω m² in the ab plane and 31.5 along c, with a harmonic mean of 16.9."]}, "run_times": {"this_property": ["r²SCAN single point with band energies, 7 runs (4 atoms, 648 k-points): from 7 s (bands at 115 k-points) to 13 s (bands at 660 k-points) on 4 vCPUs, summing to 75 s.", "r²SCAN single point with band energies, 3 runs (4 atoms, 648 k-points): from 10 s (bands at 2,381 k-points) to 12 s (bands at 1,768 k-points) on 16 vCPUs, summing to 32 s.", "BoltzTraP2, band interpolation and Boltzmann transport, 4 runs (4 atoms, 5 bands): from 5 s (115 irreducible k-points) to 27 s (1,768 irreducible k-points) on 4 vCPUs (AMD EPYC), summing to 44 s.", "BoltzTraP2, band interpolation and Boltzmann transport (4 atoms, 5 bands, 4,761 irreducible k-points): 2.0 min on 32 vCPUs (AMD EPYC).", "Together these used 80 vCPU-minutes."]}}